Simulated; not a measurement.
{"formula": "PuGa2", "space_group": "P6/mmm", "property": "orbital make-up of the electronic states", "method": {"name": "r²SCAN, with Löwdin's projections of the states", "program": "our DFT code", "known_error": "In our tests on 61 crystals, our DFT code and VASP agreed within 0.05 eV on a centre and 1 point on a share nine times in ten, but another choice of orbitals often changes a share by 10 to 60% of itself, and typically moves a centre by 0.1 eV, or by 0.3 for an early metal's d and 0.7 for a metal's p."}, "notes": ["Our DFT code projects the states on free atoms' orbitals, made orthogonal by Löwdin's method, and our own script averages over energy, so counts and shares are approximate.", "A shell's centre is the mean energy of the middle 80% of its filled states, over all its element's atoms, and its marks are the means around their 10% and 90% points. Its count includes its share of the bonds, so a formally empty shell has one too.", "Energies are from the Fermi level, and states are counted down to −12 eV, or −17 for Pu 6d, Ga 4s and Ga 4p. A shell may have gaps between its marks, so its centre is a mean and needn't be a level. Weight in a distant band can pull a mark far out, and the centre too.", "In reality the 5f states of Pu are much changed by spin–orbit coupling and by correlation, which are left out, so their figures are only a rough guide.", "Densities of states are of both spins, and are converged to about 5%, except beside narrow peaks and in dips. Those at the Fermi level are averaged over about 0.1 eV, so beside a steep edge they take in its tail.", "The rest of the states lies in shells that aren't named, such as most elements' outer s, or in no orbital, as between the atoms. Most metals' empty p shells aren't projected on, so their neighbours' counts and shares take in part of that weight.", "The d shell of Pu is wide enough to take in part of the neighbours' states, so its weight in the filled states and at the Fermi level can be too high.", "The remaining notes are on the crystal's structure and ground state.", "A real form can lie above another if it is made at high pressure or temperature. DFT can also misrank two forms, as r²SCAN puts rutile above anatase, and hcp Co above bcc.", "A partly filled 5f shell has several states in r²SCAN, and a calculation can end in one that is up to 0.1 eV per atom above the lowest, with another gap and another ranking of the magnetic orders. In our tests, r²SCAN's volumes for metals with moments on plutonium ran from 6% too small to 10% too large.", "The ground state's moments on plutonium are the spins alone, without the orbital moments that spin–orbit coupling brings. The real moments on plutonium, and their order, may be quite different, and in many such metals they vanish.", "DFT can miss strong correlation in the 5f bands of plutonium, so the real states at the Fermi level may be quite different.", "r²SCAN can give a metal moments that are too large, or that the real one lacks, and can choose the wrong order."], "caution": "The crystal's structure or ground state is in some doubt; see the notes after the results.", "structure": {"cell": {"a": 4.215, "c": 4.282}, "sites": [["Pu", "1a", 0, 0, 0], ["Ga", "2d", "1/3", "2/3", 0.5]], "relaxed_in": "r²SCAN", "starting_structure": "a measured one from the Crystallography Open Database"}, "values": {"filled_shells": {"Pu 6d": {"electrons_per_atom": 2.2, "centre_eV": -2.52, "lower_mark_eV": -7.7, "upper_mark_eV": -0.3}, "Pu 5f": {"electrons_per_atom": 5.3, "centre_eV": -1.13, "lower_mark_eV": -1.7, "upper_mark_eV": -0.5}, "Ga 4s": {"electrons_per_atom": 0.9, "centre_eV": -6.88, "lower_mark_eV": -9.1, "upper_mark_eV": -3.3}, "Ga 4p": {"electrons_per_atom": 2.1, "centre_eV": -2.52, "lower_mark_eV": -6.9, "upper_mark_eV": -0.5}}, "states_at_the_fermi_level_per_eV_per_atom": 0.74, "mean_states_per_eV_per_atom_in_ranges_from_the_fermi_level": {"−1.5 to 0 eV": 1.52, "−0.3 to 0 eV": 0.71, "0 to 0.3 eV": 1.39, "0 to 1.5 eV": 0.69}, "shares_at_the_fermi_level_percent": {"Pu 5f": 50, "Pu 6d": 26, "Ga 4p": 22, "Ga 4s": 1, "the rest": 1}, "states_at_the_fermi_level_per_eV_per_atom_of_its_element": {"Pu 6d": 0.59, "Pu 5f": 1.12, "Ga 4s": 0.006, "Ga 4p": 0.24}}, "ground_state": {"method": "r²SCAN", "program": "our DFT code", "energy_above_hull_meV_per_atom": 6, "magnetic_order": "ferromagnetic", "kind_of_order_is_decided_in_this_method": false}, "notes_on_the_results": {"notes": ["Within 1.5 eV of the Fermi level the density of states, per eV and atom and averaged over about 0.1 eV, is highest (2.38) at −1.35 eV. It stays above half of that from −1.68 to −0.43 eV, which reaches beyond those 1.5 eV. Within 1.5 eV of the Fermi level it is lowest (0.20) at +1.40 eV.", "The remaining notes are on the crystal's structure and ground state.", "Started from a learned potential's guess instead, DFT relaxes the crystal into another form, with space group P6/mmm and 20.30 Å³ per atom, which is 6 meV per atom lower.", "The crystal lies 6 meV per atom above another structure of this formula, one from the Materials Project in space group P6/mmm too, with much the same sites but 8% smaller in volume.", "The magnetic order is undecided, since the states that were compared may fill their orbitals differently."]}, "run_times": {"this_property": ["Our DFT code, r²SCAN single point with density of states (3 atoms, 800 k-points, 4,860-point k-mesh for the density of states, spin-polarised): 29 s on 4 vCPUs (AMD EPYC)."]}}